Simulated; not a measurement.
{"series": "Al0.67Sc0.33N with n Ga on cation sites, in a cell of 48 formula units, as a film at -2% strain", "what_changes": "the number n", "about": "These values are gathered from the members' own records, and the series may have further members that aren't given here. A pair of members is compared in the methods that have both. The methods disagree on it if two put it in opposite orders, each by more than any stated margin, and it's otherwise too close to tell if one is within that margin. Signs are counted likewise. A percentage is null where the mean size is within the margin. Agreement between methods doesn't show that they're right.", "quantities": [{"quantity": "the wurtzite phase's gap, in eV", "methods_and_checks": ["DFT, from structures that the learned potential PET-MAD proposed. Each semilocal functional has its own relaxations, and any other method is a single point on those of r²SCAN+rVV10. A film is a bulk cell, strained from its own composition's stress-free wurtzite phase. The gap counts a defect's level. The nearest checks against measurements follow. The HSE06 gap, against AlScN, AlBN, AlYN and ZnMgO films: 12% off on 13 values (mark 10%); the changes are 39% off; 7 of 8 go the right way. This missed our marks."], "members": [{"member": "n = 0 (Al32Sc16N48)", "r²SCAN+rVV10": 3.93, "r²SCAN": 3.96, "PBEsol": 3.48, "LDA": 3.45, "HSE06": 4.85}, {"member": "n = 4 (Al28Sc16Ga4N48)", "r²SCAN+rVV10": 3.93, "r²SCAN": 3.95, "PBEsol": 3.49, "LDA": 3.45, "HSE06": 4.84}, {"member": "n = 8 (Al24Sc16Ga8N48)", "r²SCAN+rVV10": 3.93, "r²SCAN": 3.95, "PBEsol": 3.47, "LDA": 3.47, "HSE06": 4.83}], "agreement": {"margin": 0.03, "all methods": {"on_each_member's_sign": {"agree": 3, "disagree": 0}, "on_each_pair's_order": {"agree": 0, "disagree": 0, "too_close_to_tell": 3}}, "r²SCAN against r²SCAN+rVV10": {"on_each_member's_sign": {"agree": 3, "disagree": 0}, "on_each_pair's_order": {"agree": 0, "disagree": 0, "too_close_to_tell": 3}, "mean_difference": 0.0233, "mean_absolute_difference_as_percent_of_the_mean_size": 0.6, "mean_absolute_difference_in_changes_between_members_as_percent_of_their_mean_size": null}, "PBEsol against r²SCAN+rVV10": {"on_each_member's_sign": {"agree": 3, "disagree": 0}, "on_each_pair's_order": {"agree": 0, "disagree": 0, "too_close_to_tell": 3}, "mean_difference": -0.45, "mean_absolute_difference_as_percent_of_the_mean_size": 11.5, "mean_absolute_difference_in_changes_between_members_as_percent_of_their_mean_size": null}, "LDA against r²SCAN+rVV10": {"on_each_member's_sign": {"agree": 3, "disagree": 0}, "on_each_pair's_order": {"agree": 0, "disagree": 0, "too_close_to_tell": 3}, "mean_difference": -0.473, "mean_absolute_difference_as_percent_of_the_mean_size": 12.0, "mean_absolute_difference_in_changes_between_members_as_percent_of_their_mean_size": null}, "HSE06 against r²SCAN+rVV10": {"on_each_member's_sign": {"agree": 3, "disagree": 0}, "on_each_pair's_order": {"agree": 0, "disagree": 0, "too_close_to_tell": 3}, "mean_difference": 0.91, "mean_absolute_difference_as_percent_of_the_mean_size": 23.2, "mean_absolute_difference_in_changes_between_members_as_percent_of_their_mean_size": null}}}, {"quantity": "the barrier to uniform reversal by the layered hexagonal structure, in meV per formula unit", "methods_and_checks": ["DFT, from structures that the learned potential PET-MAD proposed. Each semilocal functional has its own relaxations, and any other method is a single point on those of r²SCAN+rVV10. A film is a bulk cell, strained from its own composition's stress-free wurtzite phase. A barrier is its top over the starting state, so it leaves out the larger climb from any lower structure on the way. Barriers have no measured values. The nearest checks against measurements follow, for r²SCAN+rVV10. The steepest slope of a uniform reversal's energy against its polarisation, in stress-free cells, against alloy films' coercive fields: 4.0 times as large on 9 values (mark 50%). This missed our marks. In clamped AlScN it's 6 times. Films switch by nuclei and moving walls. That slope's relative changes, against those of coercive fields: the changes are 39% off; 12 of 14 go the right way. This met our marks."], "members": [{"member": "n = 0 (Al32Sc16N48)", "r²SCAN+rVV10": 378.6, "r²SCAN": 389.2, "PBEsol": 330.1, "LDA": 325.5, "HSE06": 374.9}, {"member": "n = 4 (Al28Sc16Ga4N48)", "r²SCAN+rVV10": 392.4, "r²SCAN": 401.4, "PBEsol": 349.3, "LDA": 347.0, "HSE06": 390.7}, {"member": "n = 8 (Al24Sc16Ga8N48)", "r²SCAN+rVV10": 410.9, "r²SCAN": 418.0, "PBEsol": 371.9, "LDA": 373.5, "HSE06": 410.1}], "agreement": {"margin": 2.0, "all methods": {"on_each_member's_sign": {"agree": 3, "disagree": 0}, "on_each_pair's_order": {"agree": 3, "disagree": 0}}, "r²SCAN against r²SCAN+rVV10": {"on_each_member's_sign": {"agree": 3, "disagree": 0}, "on_each_pair's_order": {"agree": 3, "disagree": 0}, "mean_difference": 8.9, "mean_absolute_difference_as_percent_of_the_mean_size": 2.3, "mean_absolute_difference_in_changes_between_members_as_percent_of_their_mean_size": 10.8}, "PBEsol against r²SCAN+rVV10": {"on_each_member's_sign": {"agree": 3, "disagree": 0}, "on_each_pair's_order": {"agree": 3, "disagree": 0}, "mean_difference": -43.5, "mean_absolute_difference_as_percent_of_the_mean_size": 11.1, "mean_absolute_difference_in_changes_between_members_as_percent_of_their_mean_size": 29.4}, "LDA against r²SCAN+rVV10": {"on_each_member's_sign": {"agree": 3, "disagree": 0}, "on_each_pair's_order": {"agree": 3, "disagree": 0}, "mean_difference": -45.3, "mean_absolute_difference_as_percent_of_the_mean_size": 11.5, "mean_absolute_difference_in_changes_between_members_as_percent_of_their_mean_size": 48.6}, "HSE06 against r²SCAN+rVV10": {"on_each_member's_sign": {"agree": 3, "disagree": 0}, "on_each_pair's_order": {"agree": 3, "disagree": 0}, "mean_difference": -2.07, "mean_absolute_difference_as_percent_of_the_mean_size": 0.5, "mean_absolute_difference_in_changes_between_members_as_percent_of_their_mean_size": 9.0}}}, {"quantity": "the barrier on the lowest free path found, in meV per formula unit", "methods_and_checks": ["DFT, from structures that the learned potential PET-MAD proposed. Each semilocal functional has its own relaxations, and any other method is a single point on those of r²SCAN+rVV10. A film is a bulk cell, strained from its own composition's stress-free wurtzite phase. A barrier is its top over the starting state, so it leaves out the larger climb from any lower structure on the way. On a free path the rows of atoms needn't reverse in step, so its barrier depends on the cell's size. The main method is r²SCAN+rVV10. The other methods have only the saddle that is highest in the main one. Barriers have no measured values. The nearest checks against measurements follow, for r²SCAN+rVV10. The steepest slope of a uniform reversal's energy against its polarisation, in stress-free cells, against alloy films' coercive fields: 4.0 times as large on 9 values (mark 50%). This missed our marks. In clamped AlScN it's 6 times. Films switch by nuclei and moving walls. That slope's relative changes, against those of coercive fields: the changes are 39% off; 12 of 14 go the right way. This met our marks."], "members": [{"member": "n = 0 (Al32Sc16N48)", "r²SCAN+rVV10": 70.1, "r²SCAN": 65.4, "PBEsol": 67.8, "LDA": 71.6, "HSE06": 63.3}, {"member": "n = 4 (Al28Sc16Ga4N48)", "r²SCAN+rVV10": 75.7, "r²SCAN": 71.9, "PBEsol": 73.5, "LDA": 76.0, "HSE06": 70.9}, {"member": "n = 8 (Al24Sc16Ga8N48)", "note": "Its own record lists a doubt. ", "r²SCAN+rVV10": 77.5, "r²SCAN": 72.7, "PBEsol": 74.1, "LDA": 78.7, "HSE06": 70.8}], "agreement": {"margin": 2.0, "all methods": {"on_each_member's_sign": {"agree": 3, "disagree": 0}, "on_each_pair's_order": {"agree": 2, "disagree": 0, "too_close_to_tell": 1}}, "r²SCAN against r²SCAN+rVV10": {"on_each_member's_sign": {"agree": 3, "disagree": 0}, "on_each_pair's_order": {"agree": 2, "disagree": 0, "too_close_to_tell": 1}, "mean_difference": -4.43, "mean_absolute_difference_as_percent_of_the_mean_size": 6.0, "mean_absolute_difference_in_changes_between_members_as_percent_of_their_mean_size": 13.5}, "PBEsol against r²SCAN+rVV10": {"on_each_member's_sign": {"agree": 3, "disagree": 0}, "on_each_pair's_order": {"agree": 2, "disagree": 0, "too_close_to_tell": 1}, "mean_difference": -2.63, "mean_absolute_difference_as_percent_of_the_mean_size": 3.5, "mean_absolute_difference_in_changes_between_members_as_percent_of_their_mean_size": 16.2}, "LDA against r²SCAN+rVV10": {"on_each_member's_sign": {"agree": 3, "disagree": 0}, "on_each_pair's_order": {"agree": 2, "disagree": 0, "too_close_to_tell": 1}, "mean_difference": 1.0, "mean_absolute_difference_as_percent_of_the_mean_size": 1.3, "mean_absolute_difference_in_changes_between_members_as_percent_of_their_mean_size": 16.2}, "HSE06 against r²SCAN+rVV10": {"on_each_member's_sign": {"agree": 3, "disagree": 0}, "on_each_pair's_order": {"agree": 2, "disagree": 0, "too_close_to_tell": 1}, "mean_difference": -6.1, "mean_absolute_difference_as_percent_of_the_mean_size": 8.2, "mean_absolute_difference_in_changes_between_members_as_percent_of_their_mean_size": 27.0}}}, {"quantity": "the polarisation that reverses by the layered hexagonal structure, in μC/cm²", "methods_and_checks": ["DFT, from structures that the learned potential PET-MAD proposed. Each semilocal functional has its own relaxations, and any other method is a single point on those of r²SCAN+rVV10. A film is a bulk cell, strained from its own composition's stress-free wurtzite phase. The nearest checks against measurements follow, for r²SCAN+rVV10. The polarisation, against the remanent one of AlScN, AlBN, AlYN, AlGdN, GaScN and ZnMgO films: 7% off on 15 values (mark 10%); the changes are 37% off; 6 of 6 go the right way. This met our marks."], "members": [{"member": "n = 0 (Al32Sc16N48)", "r²SCAN+rVV10": 123.3, "r²SCAN": 123.6, "PBEsol": 122.1, "LDA": 123.2}, {"member": "n = 4 (Al28Sc16Ga4N48)", "r²SCAN+rVV10": 123.9, "r²SCAN": 124.1, "PBEsol": 123.1, "LDA": 124.4}, {"member": "n = 8 (Al24Sc16Ga8N48)", "r²SCAN+rVV10": 124.7, "r²SCAN": 124.8, "PBEsol": 124.3, "LDA": 125.7}], "agreement": {"margin": 0.3, "all methods": {"on_each_member's_sign": {"agree": 3, "disagree": 0}, "on_each_pair's_order": {"agree": 3, "disagree": 0}}, "r²SCAN against r²SCAN+rVV10": {"on_each_member's_sign": {"agree": 3, "disagree": 0}, "on_each_pair's_order": {"agree": 3, "disagree": 0}, "mean_difference": 0.2, "mean_absolute_difference_as_percent_of_the_mean_size": 0.2, "mean_absolute_difference_in_changes_between_members_as_percent_of_their_mean_size": 14.3}, "PBEsol against r²SCAN+rVV10": {"on_each_member's_sign": {"agree": 3, "disagree": 0}, "on_each_pair's_order": {"agree": 3, "disagree": 0}, "mean_difference": -0.8, "mean_absolute_difference_as_percent_of_the_mean_size": 0.6, "mean_absolute_difference_in_changes_between_members_as_percent_of_their_mean_size": 57.1}, "LDA against r²SCAN+rVV10": {"on_each_member's_sign": {"agree": 3, "disagree": 0}, "on_each_pair's_order": {"agree": 3, "disagree": 0}, "mean_difference": 0.467, "mean_absolute_difference_as_percent_of_the_mean_size": 0.4, "mean_absolute_difference_in_changes_between_members_as_percent_of_their_mean_size": 78.6}}}]}